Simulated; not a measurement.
{"formula": "TiVRhIn", "space_group": "F-43m", "property": "refractive index and optical absorption", "method": {"name": "r²SCAN by independent particles, moved to HSE06's gap, without excitons, local fields, phonons or spin–orbit coupling", "program": "dft", "known_error": "We have no test on magnets, and in our tests on 54 other crystals with direct gaps over 1.2 eV, it missed the refractive index measured below the gap by 3% on average."}, "notes": ["Spin–orbit coupling, which is left out, may change the gap and this spectrum.", "HSE06 can open a false gap in a magnetic chalcogenide, pnictide or intermetallic compound of V, Cr, Fe, Co or Ni that is really a metal, or make a real gap far too wide: in one of our tests three times the measured one.", "The onsets share the error of HSE06's gap. In our tests on 44 magnetic insulators of 3d metals, HSE06 missed the measured gap, mostly an edge of absorption, by 0.7 eV on average, and was usually too wide.", "The remaining notes are on the crystal's structure and ground state.", "r²SCAN can choose the wrong magnetic order, or give one to a crystal that really has none."], "caution": "Some of these results are doubtful; see the notes after them.", "values": {"refractive_index_at_long_wavelengths": 4.61, "electronic_permittivity": 21.2, "refractive_index_at_589_nm": 6.8, "abbe_number": null, "onset_of_direct_absorption_at_1_per_μm_eV": 1.04, "onset_above_band_gap_eV": 0.41, "onset_of_direct_absorption_at_10_per_μm_eV": 1.93, "direct_absorption_at_589_nm_per_μm": 16, "efficiency_of_an_ideal_solar_cell_0.5_μm_thick_by_direct_absorption_percent": 15.1}, "structure": {"cell": {"a": 6.352}, "sites": [["Ti", "4a", 0, 0, 0], ["V", "4c", 0.25, 0.25, 0.25], ["Rh", "4d", 0.75, 0.75, 0.75], ["In", "4b", 0.5, 0.5, 0.5]], "relaxed_in": "r²SCAN", "starting_structure": "a calculated one from the Alexandria database"}, "ground_state": {"method": "r²SCAN", "program": "dft", "energy_above_hull_meV_per_atom": 0, "magnetic_order": "ferromagnetic"}, "notes_on_the_results": {"notes": ["Every transition is moved up by 0.68 eV, which makes the least direct gap 1.04 eV, as in HSE06. The band gap in HSE06 is 0.64 eV, and without phonons nothing is absorbed between the two.", "The transition across r²SCAN's least direct gap, at Γ, is weak: its Kane energy 2|p|²/m is 0.84 eV, as a mean over polarisations. Several states lie at each end, and the Kane energy is summed over those at one end. The first transition at that point whose mean Kane energy is 1 eV or more lies 1.20 eV higher.", "Up to 8 eV, the mean ε₂, smoothed by 0.1 eV, has a peak of 42 at 2.6 eV.", "Light of 589 nm lies above the direct gap, so the index there is the real part of a complex one, which we haven't tested and which can change fast with the wavelength. The index rises by 0.4414 from 656 to 486 nm, for an Abbe number of 13.3, which doesn't count, since the crystal absorbs at or near those wavelengths.", "Sunlight (AM1.5G) offers 61.1 mA/cm² above the band gap of 0.64 eV, of which a film 500 nm thick on a mirror, with no reflection at its front, absorbs 45.5 by direct transitions. With only the radiative loss of a perfect absorber with that gap, a film's efficiency would be 15.1%. With so indirect a gap a real film also absorbs with a phonon's help, as silicon does, and could be far more efficient. That is as uncertain as the absorption near the edge.", "The shift exceeds the gap that it corrects, so the strength of the absorption near the edge is uncertain. Where that absorption is strong, the index is uncertain too, even at long wavelengths. In a magnet one shift for all transitions is crude, and those within an ion's own shell, which colour many such crystals, are missing.", "The remaining notes are on the crystal's structure and ground state.", "Calculated moments can open a gap as narrow as this crystal's in one that is really a metal, as r²SCAN's do in TaSe₂, though a real gap may also be wider."]}, "run_times": {"this_property": ["HSE06 single point with band energies (4 atoms, 5×5×5 k-mesh, bands at 4 k-points, spin-polarised): 13 s on 16 vCPUs (AMD EPYC).", "HSE06 single point (4 atoms, 5×5×5 k-mesh, spin-polarised): 11 s on 16 vCPUs (Intel Xeon).", "r²SCAN single point with independent-particle optics (4 atoms, 15×15×15 k-mesh, 58 bands, k·p interpolation between the k-points, spin-polarised): 53 s on 4 vCPUs (AMD EPYC).", "r²SCAN single point with independent-particle optics (4 atoms, 15×15×15 k-mesh, 1 k-point for the optics, 21 empty bands, spin-polarised): 54 s on 4 vCPUs (AMD EPYC).", "Together these used 14 vCPU-minutes."]}}